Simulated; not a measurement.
{"formula": "Cs2NaZrI6", "space_group": "C2/m", "property": "effective masses", "method": {"name": "r²SCAN+rVV10 without spin–orbit coupling or phonons, as the bare bands' conductivity masses, averaged over each edge's carriers at 300 K", "program": "The DFT code and BoltzTraP2 26.3.1", "known_error": "We have no test on magnets, whose masses depend strongly on the functional."}, "notes": ["A carrier's mass is the harmonic mean over directions.", "The distance to the next band is the least at one k-point, among the states within 0.1 eV of the edge.", "The moments are held in their order, which a real crystal may have lost at 300 K. Another order, even of nearly the same energy, can halve or double a heavy mass.", "Values are capped at 50 mₑ. A heavier mass is only rough, and the interpolation's noise can make it far too light.", "The remaining notes are on the crystal's structure and ground state.", "Without a U, the gap in r²SCAN+rVV10 of a compound with moments on an open d shell can be several times too narrow.", "r²SCAN+rVV10 can choose the wrong magnetic order, or give one to a crystal that really has none."], "caution": "Some of these results are doubtful; see the notes after them.", "structure": {"cell": {"a": 14.607, "b": 8.398, "c": 8.52, "beta": 125.63}, "sites": [["Cs", "4i", 0.2524, 0, 0.7506], ["Na", "2a", 0, 0, 0], ["Zr", "2d", 0, 0.5, 0.5], ["I", "4i", 0.2564, 0, 0.2059], ["I", "8j", 0.0261, 0.255, 0.2868]], "relaxed_in": "r²SCAN+rVV10", "starting_structure": "a calculated one from the Alexandria database"}, "values": {"electron_mass_mₑ": 2.2, "electron_masses_by_direction_mₑ": {"along b": 0.81, "at 18° from the normal to the ab plane": 11, "at 18° from a": 38}, "electron_density_of_states_mass_mₑ": 3.7, "effective_density_of_conduction_states_at_300_K_per_cm3": 1.8e+20, "distance_to_the_next_conduction_band_of_its_spin_eV": 0.02, "hole_mass_mₑ": 2.9, "hole_masses_by_direction_mₑ": {"at 19° from the normal to the ab plane": 1.6, "along b": 2.5, "at 19° from a": "over 50"}, "hole_density_of_states_mass_mₑ": 2.7, "effective_density_of_valence_states_at_300_K_per_cm3": 1.1e+20, "distance_to_the_next_valence_band_of_its_spin_eV": 2.2}, "ground_state": {"method": "r²SCAN+rVV10", "program": "dft", "energy_above_hull_meV_per_atom": 48, "magnetic_order": "antiferromagnetic", "kind_of_order_is_decided_in_this_method": false}, "notes_on_the_results": {"notes": ["Holes: 1.56 mₑ at 19° from the normal to the ab plane, 2.51 along b and 88 at 19° from a, with a harmonic mean of 2.85. Their density-of-states mass, with all bands and valleys, is 2.75 mₑ. At the edge's own wavevector, the next band of its spin lies 2.42 eV lower. Among the states within 0.1 eV of the edge, that vertical distance falls to about 2.20 eV.", "The gap of these bands, 0.35 eV, is well under HSE06's, 1.24, so their edges may be other states than the real ones, or have other shapes.", "The magnetic cell is twice as large as the crystal's primitive cell. That folds the bands, so the next band can be the same one, brought from another wavevector.", "The remaining notes are on the crystal's structure and ground state.", "The crystal's relaxation began in space group Fm-3m with 10 atoms in the primitive cell, and didn't keep that symmetry.", "The magnetic order is undecided, since the states that were compared may fill their orbitals differently.", "The ground state's band edges weren't searched for again with spin–orbit coupling, so its gap with that may be too wide."]}, "run_times": {"this_property": ["r²SCAN+rVV10 single point with band energies, 5 runs (20 atoms, 64 k-points, spin-polarised): from 79 s (bands at 21 k-points) to 6.5 min (bands at 252 k-points) on 16 vCPUs (Intel Xeon), summing to 23 min.", "BoltzTraP2, band interpolation and Boltzmann transport (20 atoms, 8 bands, 398 irreducible k-points): 3 s on 4 vCPUs (AMD EPYC).", "Together these used 6.0 vCPU-hours."]}}